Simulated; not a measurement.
{"formula": "Ca5Ag2Ga", "space_group": "I4/mcm", "property": "surface energy and work function", "of": {"face": "(1 1 0)", "terminations": ["2 Ca, with Ca2Ga2 at 0.87 Å beneath it as cut", "Ag, with Ca4Ag2 at 1.38 Å beneath it as cut"]}, "method": {"name": "r²SCAN on a slab", "program": "dft", "known_error": "In our r²SCAN tests, work functions were 0.2 eV too low on average and up to 0.7 (37 faces of 16 crystals), and five elements' mean surface energies within 21% of measurement; compounds' are untested."}, "notes": ["The surface stress is rough: in our test on one face of a metal, it went from 0.8 to 1.9 N/m with the mesh and the thickness.", "The cut breaks 12.0 Ca–Ag (3.15 to 3.22 Å), 12.0 Ca–Ca (3.66 to 4.11 Å) and 4.8 Ca–Ga (3.32 Å) bonds per nm², for the two new faces together.", "The slab's two sides differ, so its energy and stress are their means, and any pair of numbers is in the order of the terminations.", "The slab is bare and stoichiometric. A learned potential (PET-OMat) chose its cut and starting positions, from which r²SCAN relaxed it, with its middle held. A reconstruction may have been missed, and no other thickness was tried."], "structure": {"cell": {"a": 7.949, "c": 14.802}, "sites": [["Ca", "4c", 0, 0, 0], ["Ca", "16l", 0.1723, 0.6723, 0.1466], ["Ag", "8h", 0.377, 0.877, 0], ["Ga", "4a", 0, 0, 0.25]], "relaxed_in": "r²SCAN", "starting_structure": "a calculated one from the Alexandria database", "slab": {"atoms": 32, "thickness_A": 11.2, "surface_cell": {"a": 9.29, "b": 9.29, "gamma": 105.6}}}, "values": {"mean_surface_energy_J_per_m2": 0.73, "work_function_eV": [2.87, 3.3], "mean_tensile_surface_stress_averaged_over_directions_N_per_m": 0.3, "outer_atoms_move_out_from_slab_middle_A": [{"Ca": -0.09}, {"Ag": -0.03}]}, "ground_state": {"method": "r²SCAN", "program": "dft", "energy_above_hull_meV_per_atom": 0, "magnetic_order": "none"}, "notes_on_the_results": {"notes": ["Another cut of this face gives 0.73 J/m², as the mean of its two sides.", "Another cut of this face gives 0.78 J/m²."]}, "run_times": {"this_property": ["The learned potential PET-OMat, first guess at the structure, which DFT may not use (16 atoms): 11 s on 4 vCPUs (AMD EPYC).", "The learned potential PET-OMat, screening and relaxations of candidate slabs, 4 runs (at most 112 atoms): from 59 s (1 face) to 3.5 min (13 faces) on 16 vCPUs, summing to 7.6 min.", "r²SCAN relaxation in a fixed cell, 7 runs (cell with vacuum): from 38 s (32 atoms, 16 k-points, 4 steps) to 3.1 min (64 atoms, 12 k-points, 5 steps) on 16 vCPUs (Intel Xeon), summing to 11 min.", "r²SCAN single point, 11 runs: from 36 s (16 atoms, 432 k-points) to 3.0 min (64 atoms, 24 k-points, cell with vacuum) on 16 vCPUs (Intel Xeon), summing to 17 min.", "Together these used 9.3 vCPU-hours.", "These runs were for 7 cuts of its faces together."]}}